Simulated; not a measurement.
{"material": "AlN with La on 8.33% of the cation sites, as a (0001) film at -2% biaxial strain", "series": ["AlN with 4 X on cation sites, in a cell of 48 formula units, as a film at -2% strain: the element X changes", "AlN with 4 La on cation sites, in a cell of 48 formula units, as a film: the strain changes", "Wurtzites with 4 La on cation sites, in a cell of 48 formula units, as a film at -2% strain: the host changes", "AlN with n La on cation sites, in a cell of 48 formula units, as a film at -2% strain: the number n changes"], "method": "Plane-wave PAW DFT in our DFT code, with static nuclei, in a neutral periodic cell of 48 formula units, Al44La4N48. Structures were searched with the learned potential PET-MAD, which also proposed the steps, and relaxed on r²SCAN+rVV10's forces at the k-point (¼, ¼, ¼). Values in r²SCAN, PBEsol and LDA are each relaxed again in that functional, on its own lattice, and HSE06's are single points on the r²SCAN+rVV10 structures. Energies, gaps and charges are taken on four k-points that include Γ, after a search for lower electronic states, which also tries spin in the main method, and in the others if the gap is narrow. A gap is between the last filled and the first empty level there, a defect's included. The smooth cutoff is centred at 570 eV, or 510 eV in HSE06. The film is a bulk cell with no surfaces, whose plane is held at this strain from the same composition's stress-free wurtzite phase (positive is tensile). Its height is free. The cations are in one fixed quasi-random arrangement. Coordinations are Hoppe's effective ones, with their weighted bond lengths. The layered structure is the wurtzite's own cell, relaxed with each column's mean buckling held at zero, so it needn't be a minimum. Two cells' levels are lined up by the mean electrostatic potential at their N atoms. There is no vibrational, surface or interface energy.", "known_errors": ["The checks against measurements give mean differences, for r²SCAN+rVV10 unless another method is named. Our marks were set beforehand. A value's is in brackets, and changes between compositions or stresses have to be within 50% of their size, with 80% going the right way.", "The lattice constant a, against AlScN and GaScN films: 0.8% off on 13 values (mark 1%); the changes are 31% off; 9 of 9 go the right way. This met our marks.", "The ratio c/a, against AlScN, AlBN, GaScN and ZnMgO films: 0.9% off on 20 values (mark 1.5%); the changes are 33% off; 12 of 12 go the right way. This met our marks.", "The HSE06 gap, against AlScN, AlBN, AlYN and ZnMgO films: 12% off on 13 values (mark 10%); the changes are 39% off; 7 of 8 go the right way. This missed our marks.", "The dopant's share past which rock salt is lower than wurtzite, against where it first appears in films: 33% off on 4 values (mark 25%). This missed our marks. It's 49% against 35 to 40% in AlScN, 37% against 58% in ZnMgO, and 19% against 30% in AlCrN.", "Other dopants weren't checked, nor the effects of vacancies or strain.", "VASP's r²SCAN+rVV10 differs by 1% on 7 energies (of 339 meV per formula unit on average).", "In undoped crystals, on 33 energies (of 350 meV per formula unit on average), the differences from the RPA are 3% for r²SCAN+rVV10, 5% for r²SCAN, 9% for PBEsol, 6% for LDA and 4% for HSE06.", "A doped cell's stress-free phases are searched twice, the second time harder. So a lower form may remain.", "Another quasi-random arrangement of the dopants changed 36 energies between phases by 5% on average, and 27 meV per formula unit at most."], "energy_over_the_wurtzite_phase_meV_per_formula_unit": {"layered hexagonal (held flat)": {"r²SCAN+rVV10": 549.2, "r²SCAN": 522.9, "PBEsol": 522.7, "LDA": 542.3, "HSE06": 543.3, "methods_agree_on_the_sign": "yes"}}, "lowest_of_these": {"r²SCAN+rVV10": "wurtzite", "r²SCAN": "wurtzite", "PBEsol": "wurtzite", "LDA": "wurtzite", "HSE06": "wurtzite"}, "changes": {"from": "AlN with La on 8.33% of the cation sites, as a (0001) film at 0% biaxial strain", "the layered hexagonal (held flat) phase's energy over the wurtzite phase's, in meV per formula unit": {"r²SCAN+rVV10": 103.3, "r²SCAN": 78.6, "PBEsol": 114.3, "LDA": 121.1, "HSE06": 103.7, "methods_agree_on_the_sign": "yes"}, "the wurtzite phase's gap, in eV": {"r²SCAN+rVV10": 0.04, "r²SCAN": 0.04, "PBEsol": 0.03, "LDA": 0.02, "HSE06": 0.06, "methods_agree_on_the_sign": "too close to tell"}, "the wurtzite phase's last filled and first empty levels, in eV": {"HSE06": [0.04, 0.1]}}, "phases": {"wurtzite": {"search": "PET-MAD relaxed 17 starts, of which 17 kept this phase, and r²SCAN+rVV10 refined 1.", "r²SCAN+rVV10": {"a_A": 3.116, "c_A": 5.139, "c_over_a": 1.649, "mean_u": 0.3769, "least_and_most_buckling_of_a_column_A": [0.4, 0.73], "volume_per_cation_site_A3": 21.6, "by_element": {"Al": {"coordination": 4.0, "bond_A": 1.886, "bader_charge_e": 2.5}, "La": {"coordination": 4.0, "bond_A": 2.29, "bader_charge_e": 1.79}, "N": {"coordination": 3.7, "bond_A": 1.89, "bader_charge_e": -2.44}}, "mean_stress_in_the_plane_GPa": -8.7}, "r²SCAN": {"a_A": 3.12, "c_A": 5.145}, "PBEsol": {"a_A": 3.123, "c_A": 5.147}, "LDA": {"a_A": 3.098, "c_A": 5.107}, "gap_eV": {"r²SCAN+rVV10": 3.44, "r²SCAN": 3.46, "PBEsol": 2.8, "LDA": 2.93, "HSE06": 4.29}}, "layered hexagonal (held flat)": {"r²SCAN+rVV10": {"a_A": 3.116, "c_A": 5.24, "c_over_a": 1.682, "mean_u": 0.5, "least_and_most_buckling_of_a_column_A": [0.0, 0.0], "volume_per_cation_site_A3": 22.03, "by_element": {"Al": {"coordination": 3.4, "bond_A": 1.817, "bader_charge_e": 2.5}, "La": {"coordination": 3.2, "bond_A": 2.239, "bader_charge_e": 1.79}, "N": {"coordination": 3.2, "bond_A": 1.817, "bader_charge_e": -2.44}}, "mean_stress_in_the_plane_GPa": -22.0}, "r²SCAN": {"a_A": 3.12, "c_A": 5.594}, "PBEsol": {"a_A": 3.123, "c_A": 5.25}, "LDA": {"a_A": 3.098, "c_A": 5.092}, "gap_eV": {"r²SCAN+rVV10": 2.83, "r²SCAN": 2.49, "PBEsol": 2.3, "LDA": 2.48, "HSE06": 3.5}, "last_filled_and_first_empty_levels'_shifts_from_the_wurtzite_phase_eV": {"HSE06": [0.32, -0.46]}}}, "r²SCAN+rVV10_structure_of_the_wurtzite_phase": {"cell_A": [[9.348, 0.0, 0.0], [0.0, 10.794, 0.0], [0.0, 0.0, 10.278]], "fractional_positions": {"Al": "0.9972 0.0036 0.9998; 0.1634 0.2514 0.9989; 0.0025 0.1682 0.2486; 0.1567 0.4162 0.2443; 0.9922 0.9980 0.4975; 0.1564 0.2531 0.4959; 0.9991 0.1668 0.7473; 0.1583 0.4182 0.7596; 0.9959 0.5016 0.9999; 0.1622 0.7503 0.0028; 0.0036 0.6688 0.2473; 0.1592 0.9172 0.2419; 0.9908 0.4979 0.4998; 0.1567 0.7553 0.4964; 0.0031 0.6643 0.7497; 0.1579 0.9143 0.7610; 0.3313 0.0009 0.9978; 0.5006 0.2450 0.0124; 0.3281 0.1746 0.2437; 0.5094 0.4071 0.2385; 0.5108 0.2441 0.4849; 0.3285 0.1585 0.7564; 0.3271 0.5052 0.0142; 0.4957 0.7530 0.9930; 0.3268 0.6816 0.2468; 0.5002 0.9228 0.2378; 0.5061 0.7554 0.5123; 0.3239 0.6750 0.7589; 0.5017 0.9159 0.7618; 0.6697 0.0020 0.9976; 0.8329 0.2499 0.9973; 0.6731 0.1619 0.2480; 0.8386 0.4092 0.2507; 0.6778 0.9928 0.4947; 0.8334 0.2471 0.4970; 0.6670 0.1537 0.7416; 0.8409 0.4143 0.7503; 0.6717 0.4990 0.0061; 0.8389 0.7544 0.9917; 0.8424 0.9223 0.2458; 0.6821 0.4949 0.5076; 0.8386 0.7501 0.5129; 0.6725 0.6695 0.7457; 0.8369 0.9175 0.7499", "La": "0.3379 0.0013 0.5007; 0.5009 0.4008 0.7640; 0.3336 0.4991 0.4887; 0.6654 0.6760 0.2605", "N": "0.0011 0.0082 0.1833; 0.1630 0.2530 0.1815; 0.9977 0.1618 0.4375; 0.1302 0.4061 0.4229; 0.0007 0.0018 0.6862; 0.1681 0.2512 0.6881; 0.9992 0.1681 0.9335; 0.1633 0.4178 0.9462; 0.9953 0.5035 0.1845; 0.1624 0.7513 0.1852; 0.9959 0.6624 0.4380; 0.1362 0.9096 0.4227; 0.0006 0.4984 0.6871; 0.1620 0.7551 0.6859; 0.0015 0.6650 0.9341; 0.1607 0.9163 0.9465; 0.3284 0.0062 0.1925; 0.5039 0.2387 0.1920; 0.3291 0.2034 0.4222; 0.5397 0.4045 0.4266; 0.3276 0.9915 0.7275; 0.4943 0.2070 0.6643; 0.3336 0.1718 0.9419; 0.4950 0.4170 0.9856; 0.3318 0.5049 0.2072; 0.4724 0.7670 0.1688; 0.3354 0.7066 0.4300; 0.5354 0.9013 0.4181; 0.3088 0.5138 0.7127; 0.4957 0.7517 0.6988; 0.3282 0.6691 0.9430; 0.5033 0.9209 0.9433; 0.6726 0.9993 0.1820; 0.8370 0.2459 0.1853; 0.6749 0.1564 0.4331; 0.8356 0.4116 0.4370; 0.6684 0.9890 0.6842; 0.8299 0.2476 0.6856; 0.6637 0.1693 0.9321; 0.8331 0.4149 0.9354; 0.6773 0.4787 0.1828; 0.8624 0.7666 0.1718; 0.6692 0.6640 0.4849; 0.8364 0.9091 0.4351; 0.6914 0.5064 0.6885; 0.8417 0.7534 0.6966; 0.6670 0.6666 0.9412; 0.8339 0.9214 0.9334"}}, "run_times": ["one phase's search with PET-MAD, and its r²SCAN+rVV10 relaxations in our DFT code (96 atoms): 164 s on 4 vCPUs (AMD EPYC).", "one phase's search with PET-MAD, and its r²SCAN+rVV10 relaxations in our DFT code (96 atoms): 126 s on 8 vCPUs (AMD EPYC).", "one phase's r²SCAN+rVV10 relaxations in our DFT code as a clamped film, with starts and steps from PET-MAD (96 atoms): 307 s on 8 vCPUs (Intel Xeon).", "one route's r²SCAN+rVV10 relaxations and elastic bands in our DFT code, with starts and steps from PET-MAD (96 atoms): 1,525 s on 8 vCPUs (Intel Xeon).", "r²SCAN+rVV10 single points in our DFT code, with a search for lower electronic states and Bader charges (96 atoms): 1,301 s on 8 vCPUs (Intel Xeon).", "the phases, bands and saddle relaxed again in r²SCAN, in our DFT code, with steps from PET-MAD (96 atoms): 669 s on 8 vCPUs (Intel Xeon).", "r²SCAN single points in our DFT code, with a search for lower electronic states (96 atoms): 84 s on 8 vCPUs (Intel Xeon).", "the phases, bands and saddle relaxed again in PBEsol, in our DFT code, with steps from PET-MAD (96 atoms): 682 s on 8 vCPUs (Intel Xeon).", "PBEsol single points in our DFT code, with a search for lower electronic states (96 atoms): 95 s on 8 vCPUs (Intel Xeon).", "the phases, bands and saddle relaxed again in LDA, in our DFT code, with steps from PET-MAD (96 atoms): 1,208 s on 8 vCPUs (Intel Xeon).", "LDA single points in our DFT code, with a search for lower electronic states (96 atoms): 58 s on 8 vCPUs (Intel Xeon).", "HSE06 single points in our DFT code, with a search for lower electronic states (96 atoms): 939 s on 16 vCPUs (AMD EPYC)."]}